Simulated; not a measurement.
{"formula": "La5Ru2Sb", "space_group": "I4/mcm", "property": "Bader charges", "method": {"name": "r²SCAN, with Bader's analysis of the density", "program": "our DFT code", "known_error": "In our tests on over 100 crystals, our DFT code's and VASP's mean charges of an element differed by 0.01 e in the median, and by about 0.3 e at most, in perchlorates, where our DFT code's match a calculation with all the electrons."}, "notes": ["A Bader charge is not an oxidation state: in a salt it's usually smaller, and in an alloy it also counts how the atoms share the space.", "Our own script averages the atoms' charges, and gives any maximum of the density on a bond between two like atoms of a non-metal or metalloid to those atoms.", "Electrons between the atoms, as in an electride, count as an atom's unless the density has a maximum there.", "The values leave out spin–orbit coupling."], "values": {"mean_charges_e": {"La": 1.06, "Ru": -1.78, "Sb": -1.76}, "mean_basin_volumes_Å3": {"La": 25.9, "Ru": 28.9, "Sb": 41.7}}, "structure": {"cell": {"a": 8.092, "c": 13.993}, "sites": [["La", "4c", 0, 0, 0], ["La", "16l", 0.1598, 0.6598, 0.1317], ["Ru", "8h", 0.3512, 0.8512, 0], ["Sb", "4a", 0, 0, 0.25]], "relaxed_in": "r²SCAN", "starting_structure": "a calculated one from the Alexandria database"}, "ground_state": {"method": "r²SCAN", "program": "our DFT code", "energy_above_hull_meV_per_atom": 49, "magnetic_order": "none"}, "run_times": {"this_property": ["Our DFT code, r²SCAN single point with Bader charges (16 atoms, 200 k-points): 51 s on 4 vCPUs (AMD EPYC)."]}}